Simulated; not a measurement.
{"property": "XPS core-level shifts at a defect", "host": "rock-salt MgO", "formula": "MgO", "space_group": "Fm-3m", "defect": "B on a site of Mg next to a vacancy of O", "symbol": "B_Mg–v_O(+1)", "charge": 1, "series": ["Core-level shifts of B in rock-salt MgO", "Core-level shifts of the host's atoms around a guest on a site of Mg next to a vacancy of O in rock-salt MgO"], "method": "Every value is calculated by DFT, and not measured, in the plane-wave PAW program VASP 6.6.1. The cell has 160 sites, on a lattice from r²SCAN in our DFT code, with one mean-value k-point, a cutoff of 410 eV and the PAW files B_GW, Mg_GW and O. The start is the lowest state of this charge in an earlier search of many sites, shapes and spins, in r²SCAN and HSE06. Its relaxation is in the meta-GGA r²SCAN, as a closed shell. That state's bonds, charges and core levels are used to choose at most three atoms, within 5.5 Å of the defect. On that structure, r²SCAN, the screened hybrid HSE06 and the GGA PBEsol give each one's binding energy as the difference of two total energies (ΔSCF), without and with a whole core hole. Its electron leaves the cell, the valence electrons relax, and the atoms and the other core electrons are held. The hole has no spin, and there is no spin–orbit coupling. Such an energy holds a constant of the PAW file, so only its shift is given, from a reference in the same supercell. Our own code aligns each cell with the perfect one by its far atoms' core levels, and takes out the potential of a charged defect's images, as Kumagai and Oba's point charges (Phys. Rev. B 89, 195205) in the crystal's calculated static permittivity. Bader charges are from critic2, with the smooth valence density summed in the whole density's basins, so they can differ from all-electron ones. The warm-ups start from neutral atoms' density, which in a charged cell draws a harmless warning from VASP's mixer (BRMIX).", "definitions": "A positive shift is to a higher binding energy. It's that between two peaks of one sample, with one Fermi level, in the limit of few defects. A defect that moves the Fermi level also moves all the peaks together, which isn't counted. A charged defect's own potential is counted, with no screening by free carriers or by a nearby defect of the other sign. The initial-state part is from the Kohn–Sham core level in the ground state, and the screening part is the rest, which is negative where the electrons screen the hole better than at the reference. The final state is the one that an SCF with a closed shell reached, and there are no satellites, widths or intensities. Few atoms lie beside a dilute defect, so a shift doesn't show that its peak could be seen. A small v is a vacancy.", "lab_check": "This method missed its lab check, whose mark was a mean miss of 25%. On 36 shifts of a host's atom with one or two known bonds changed, r²SCAN's mean miss was 0.63 eV, or 56% of the measured shifts' mean size (59% in HSE06 and 52% in PBEsol). Of the 34 that were measured at 0.3 eV or more, it gave 33 the right sign and 1 almost no shift, but it gave the smaller shift of Si–H in silicon the wrong sign. All are lines of O, C, Si, Ge or As, so no metal's line was checked, and none was measured at a lone defect in a bulk crystal. They are of the same bond at a surface, at an interface or in a film, where its strain, screening and charge differ. Our shift was too large in 13 of the 14 where our defect was charged (mostly O–H), and too small in 15 of the 22 where it was neutral. On 6 shifts between two forms of a guest, mostly in heavily doped or implanted samples, r²SCAN's mean miss was 2.55 eV (89%), with every sign right. Most of that miss is from two shifts in SiO₂ between forms of opposite charge, which it made about 2.5 times too large.", "known_error": "In our tests in r²SCAN, a cell about twice as large moved 35 shifts at 16 charged defects by a mean 0.02 eV (1.5% of their mean size) and at most 0.08, and 12 shifts at 6 neutral ones by a mean 0.04 eV (6%) and at most 0.15, at a deep defect in silicon. A cutoff of 600 eV with harder PAW files for the light elements moved 20 shifts by a mean 0.01 eV (0.7%). Like atoms' core levels in the perfect cells differ by up to 0.04 eV, and mostly by under 0.01, so a shift of under 0.1 eV means little. Searching 61 defects again, with three times the random moves, found a lower state at 7 of their 183 stable charges (4%).", "notes": ["In our test on one pair of gas molecules, the frozen core of this PAW file for B made the B 1s shift 7% larger than all-electron ΔSCF's in PySCF.", "In our test on one pair of gas molecules, the frozen core of this PAW file for Mg made the Mg 2p shift 13% larger than all-electron ΔSCF's in PySCF."], "lines": [{"line": "B 1s", "atom": "B1", "which": "the defect's own B", "neighbours_in_r²SCAN": "2 O at 1.43 Å and 3 Mg at 2.37 to 2.45 Å", "Bader_charge_in_r²SCAN_e": 0.84, "against": "the line of B_Mg(+1) in the same crystal", "shift_eV": {"r²SCAN": -2.15, "HSE06": -2.08, "PBEsol": -1.81}, "agreement_between_methods": "The three methods agree on the sign. They span 0.34 eV, or 17% of their mean size.", "parts_in_r²SCAN_eV": {"initial_state": -0.94, "screening": -1.21}, "alignment_and_images_included_in_r²SCAN_eV": -0.05, "reference_sites_in_r²SCAN": [{"neighbours": "3 O at 1.41 Å and 3 Mg at 2.44 Å", "Bader_charge_e": 2.34}]}, {"line": "O 1s", "atom": "O3", "which": "the O whose bonds the defect changes most, or one of several such, which is on or near a site of its own, 1.4 Å from the nearest part of the defect", "neighbours_in_r²SCAN": "1 B at 1.43 Å and 4 Mg at 2.15 to 2.25 Å", "Bader_charge_in_r²SCAN_e": -1.68, "against": "the line of O in the perfect crystal", "shift_eV": {"r²SCAN": 1.92, "HSE06": 1.94, "PBEsol": 1.87}, "agreement_between_methods": "The three methods agree on the sign. They span 0.07 eV, or 4% of their mean size.", "parts_in_r²SCAN_eV": {"initial_state": 2.09, "screening": -0.17}, "alignment_and_images_included_in_r²SCAN_eV": 0.29, "reference_sites_in_r²SCAN": [{"neighbours": "6 Mg at 2.10 Å", "Bader_charge_e": -1.67}]}, {"line": "Mg 2p", "atom": "Mg6", "which": "the Mg whose bonds the defect changes most, or one of several such, which is on or near a site of its own, 2.2 Å from the nearest part of the defect", "neighbours_in_r²SCAN": "5 O at 2.01 to 2.15 Å and 1 B at 2.37 Å", "Bader_charge_in_r²SCAN_e": 1.65, "against": "the line of Mg in the perfect crystal", "shift_eV": {"r²SCAN": 0.51, "HSE06": 0.52, "PBEsol": 0.5}, "agreement_between_methods": "The three methods agree on the sign. They span 0.02 eV, or 4% of their mean size.", "parts_in_r²SCAN_eV": {"initial_state": 0.72, "screening": -0.21}, "alignment_and_images_included_in_r²SCAN_eV": 0.29, "reference_sites_in_r²SCAN": [{"neighbours": "6 O at 2.10 Å", "Bader_charge_e": 1.67}]}], "structure_in_r²SCAN": {"shape": "One B lies 0.95 Å from a 6-fold site of Mg, with 2 O at 1.43 Å and 3 Mg at 2.37 to 2.45 Å. A 6-fold site of O is empty, 1.68 Å from the B.", "largest_force_eV_per_Å": 0.03, "triplet_above_the_closed_shell_at_this_structure_and_k_point_eV": 2.89, "nearest_and_most_shifted_atoms": {"columns": "atom, x, y and z (Å from the defect's middle), Bader charge (e), and initial-state shift (eV; B 1s, Mg 2p and O 1s) from its own site in the perfect crystal, or for one of the defect's own atoms from its reference", "rows": ["B1 0.262 -0.263 0.756 +0.84 -0.94", "O2 1.527 0.167 1.258 -1.68 +2.09", "O3 -0.168 -1.528 1.258 -1.68 +2.09", "Mg4 -2.434 0.262 -0.676 +1.66 +0.49", "Mg5 -0.259 2.441 -0.676 +1.66 +0.48", "Mg6 1.931 0.265 -0.847 +1.65 +0.72", "Mg7 -0.263 -1.935 -0.847 +1.65 +0.71", "Mg8 -0.259 0.264 -2.990 +1.65 +0.67", "Mg9 1.938 -1.940 1.363 +1.66 +0.73", "O10 1.851 -1.852 -0.762 -1.66 +0.55", "O11 -2.504 0.266 1.343 -1.63 -0.40", "O12 -0.265 2.508 1.343 -1.63 -0.41", "O13 -2.314 0.257 -2.808 -1.68 +0.51", "O14 -0.250 2.324 -2.815 -1.68 +0.51", "O15 -2.331 2.336 -0.749 -1.68 +0.42", "O16 -0.264 0.265 3.591 -1.64 -0.51", "Mg17 4.043 0.262 1.347 +1.67 +0.70", "Mg18 -0.263 -4.046 1.345 +1.67 +0.71"]}, "references": {"B_Mg(+1)": "One B lies 0.91 Å from a 6-fold site of Mg, with 3 O at 1.41 Å and 3 Mg at 2.44 Å."}, "primitive_cell_Å": ["2.1019 -2.1019 0.0000", "-2.1019 0.0000 -2.1019", "2.1019 2.1019 0.0000"], "supercell_matrix": [[1, 4, 5], [-1, -2, 3], [3, -2, -1]], "nearest_image_Å": 12.6}, "run_times": ["r²SCAN relaxation in VASP, with core levels and a triplet's single point, 2 runs (159 to 160 atoms): 356 to 546 s each on 16 vCPUs (AMD EPYC).", "r²SCAN relaxation of the perfect cell in VASP, with core levels and Bader charges (160 atoms): 262 s on 16 vCPUs (AMD EPYC).", "r²SCAN single point in VASP, and its Bader charges in critic2, 3 runs (159 to 160 atoms): 145 to 300 s each on 16 vCPUs (AMD EPYC).", "r²SCAN single points without a core hole and with each, in VASP, from a semilocal warm-up, 4 runs (159 to 160 atoms): 244 to 562 s each on 16 vCPUs (AMD EPYC).", "HSE06 single point without a core hole, in VASP, from a semilocal warm-up, 3 runs (159 to 160 atoms): 462 to 763 s each on 16 vCPUs (AMD EPYC).", "HSE06 single point with a core hole, in VASP, from a semilocal warm-up, 6 runs (159 to 160 atoms): 473 to 730 s each on 16 vCPUs (AMD EPYC, Intel Xeon).", "PBEsol single points without a core hole and with each, in VASP, from a semilocal warm-up, 4 runs (159 to 160 atoms): 109 to 227 s each on 16 vCPUs (AMD EPYC, Intel Xeon).", "PBEsol single point without a core hole, in VASP, from a semilocal warm-up (160 atoms): 59 s on 16 vCPUs (AMD EPYC)."]}